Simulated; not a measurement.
{"formula": "MnNi9Si2", "space_group": "P4/mmm", "property": "magnetocrystalline anisotropy and orbital moments", "method": {"name": "r²SCAN with spin–orbit coupling, in the projected form, by second variation, summed by tetrahedra", "program": "dft", "known_error": "On 20 ferromagnetic metals in our tests, given their measured structures and orders, it had the measured easy direction for 16 and the anisotropy constant within a factor of two for 10, but another order can reverse its sign. r²SCAN has no unique form for spins that can tilt. On 60 random magnets with small cells, in the DFT code but with smearing, older PAW data and coarser k-meshes, the spin–orbit part in its multicollinear form, which we trust less, differed from the projected form's by a median of 21%, and had the other sign for 6. In the projected form, second variation came within 10% of self-consistent runs for 56 of the 58 of those that had both."}, "notes": ["The anisotropy is for 0 K, and includes the dipolar energy. We haven't tested the orbital moments against measurements.", "An element's sites are numbered as they come in the structure.", "The remaining notes are on the crystal's structure and ground state.", "r²SCAN can give a metal moments that are too large, or that the real one lacks, and can choose the wrong order."], "caution": "Some of these results are doubtful; see the notes after them.", "values": {"anisotropy_constant_MJ_per_m3": -0.067, "anisotropy_energy_meV_per_magnetic_atom": -0.027, "easy_plane_at_right_angles_to": "c", "direction_is_clear_of_the_k_point_error": false, "spin_magnetisation_T": 0.61, "orbital_moments_μB": {"spins along c": {"Mn": 0.013, "Ni1": 0.031, "Ni2": 0.012, "Ni3": 0.009, "Ni4": 0.026}, "spins along a": {"Mn": 0.014, "Ni1": 0.035, "Ni2": 0.009, "Ni3": 0.017, "Ni4": 0.022}}}, "structure": {"cell": {"a": 3.5, "c": 10.458}, "sites": [["Mn", "1a", 0, 0, 0], ["Ni", "1c", 0.5, 0.5, 0], ["Ni", "2e", 0, 0.5, 0.5], ["Ni", "2h", 0.5, 0.5, 0.3373], ["Ni", "4i", 0, 0.5, 0.1729], ["Si", "2g", 0, 0, 0.3334]], "relaxed_in": "r²SCAN", "starting_structure": "a calculated one from the Alexandria database"}, "ground_state": {"method": "r²SCAN", "program": "dft", "energy_above_hull_meV_per_atom": 17, "magnetic_order": "ferromagnetic"}, "notes_on_the_results": {"notes": ["Spin–orbit coupling is added to the collinear state by second variation. In r²SCAN the spin moments within atomic spheres are Mn 3.57, Ni1 0.69, Ni2 0.19, Ni3 0.31, Ni4 0.49 μB. The magnetic atoms are taken to be those of Mn and Ni1.", "The spins come out lying in the plane at right angles to c. Along c they cost 0.0269 meV per magnetic atom more, so K = −0.067 MJ/m³, to within about 0.053 from the k-points and how they are summed. K is too near its error, so which direction is easier isn't settled.", "In meV per magnetic atom, the energy along a less that along c is made of +0.017 from spin–orbit coupling in second variation with smearing, +0.011 from removing the smearing and −0.055 from the dipolar fields between the atoms (without a sample's shape). Half the change in each element's spin–orbit energy is Mn +0.017, Ni +0.001, Si +0.000. That splits what two elements cause together equally between them, and would add up to the first part if second order were exact. The shares leave out what removing the smearing adds, so they are at best a rough guide to which element causes the anisotropy.", "Orbital moments are means over a site's atoms, projected on orthogonalised (Löwdin) atomic orbitals, in second variation, and positive where parallel to the atom's spin.", "The anisotropy field 2|K|/M would be 0.277 T, but no field, magnetic hardness or energy product is given as a value, since K's sign isn't settled.", "The dipolar part is summed over the spin density of the run without spin–orbit coupling. It leaves out each atom's field on itself, taking an atom to be all the points that lie nearest to it.", "In its projected form, r²SCAN sees the spin density only along the direction that is being tested, so a tilt of the spins away from that direction has no exchange field.", "The finest k-mesh has 2,304 points. The directions' energies are summed on it by tetrahedra, which have no smearing but converge more slowly with the k-mesh. The density, the spin and orbital moments and the elements' shares have a Gaussian smearing of 0.1 eV. The PAW data and the cutoff, of 528 eV, are the defaults of the DFT code."]}, "run_times": {"this_property": ["r²SCAN single point (12 atoms, 288 k-points, spin-polarised): 19 s on 4 vCPUs (Intel Xeon).", "NumPy and SciPy, dipolar sum over the spin density: 4 s on 4 vCPUs (Intel Xeon).", "r²SCAN single point with force-theorem magnetic anisotropy, continued from the converged state (12 atoms, 288 k-points, 2,304-point k-mesh for the non-self-consistent bands, spin-polarised): 3.0 min on 4 vCPUs (Intel Xeon).", "Together these used 13 vCPU-minutes."]}}